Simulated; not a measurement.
{"formula": "PtAuZn", "space_group": "Amm2", "property": "electric field gradients and quadrupole couplings", "method": {"name": "r²SCAN", "program": "our DFT code", "known_error": "These runs use's own PAW data, which differ from the ground state's."}, "notes": ["The gradients are for atoms at rest. Vzz is the tensor's principal value of largest size. A coupling is the size of eQVzz/h, for the isotope's tabulated quadrupole moment Q (Stone, IAEA, INDC(NDS)-0833, 2021). A site's number counts its element's sites in the structure's order.", "Spin–orbit coupling is left out, which can move the gradients at and beside Pt and Au. In our tests it moved some heavy elements' by next to nothing, and Bi's in Bi₂Se₃ by over half."], "values": {"sites": {"Pt1": {"Vzz_1e21_V_per_m2": 13.8, "asymmetry": 0.59}, "Pt2": {"Vzz_1e21_V_per_m2": -13.0, "asymmetry": 0.27}, "Au1": {"Vzz_1e21_V_per_m2": 22.0, "asymmetry": 0.18, "Vzz_axis": "along a", "isotope": "197Au", "quadrupole_coupling_size_MHz": 292, "highest_NQR_line_MHz": 147}, "Au2": {"Vzz_1e21_V_per_m2": 12.4, "asymmetry": 0.76, "Vzz_axis": "along c", "isotope": "197Au", "quadrupole_coupling_size_MHz": 164, "highest_NQR_line_MHz": 89.5}, "Zn1": {"Vzz_1e21_V_per_m2": 3.82, "asymmetry": 0.41, "isotope": "67Zn", "quadrupole_coupling_size_MHz": 11.3, "highest_NQR_line_MHz": 3.28}, "Zn2": {"Vzz_1e21_V_per_m2": -2.06, "asymmetry": 0.3, "isotope": "67Zn", "quadrupole_coupling_size_MHz": 6.08, "highest_NQR_line_MHz": 1.79}}}, "structure": {"cell": {"a": 3.787, "b": 4.065, "c": 11.994}, "sites": [["Pt", "2a", 0, 0, 0], ["Pt", "2a", 0, 0, 0.3257], ["Au", "2a", 0, 0, 0.6547], ["Au", "2b", 0.5, 0, 0.8282], ["Zn", "2b", 0.5, 0, 0.1609], ["Zn", "2b", 0.5, 0, 0.4842]], "relaxed_in": "r²SCAN", "starting_structure": "a calculated one from the Alexandria database"}, "ground_state": {"method": "r²SCAN", "program": "our DFT code", "energy_above_hull_meV_per_atom": 83, "magnetic_order": "none"}, "repeats": [{"of": "a calculation of field gradients", "report": ["Electric field gradients at Au, by VASP in r²SCAN, for the crystal at rest. Vzz is the tensor's principal value of largest size, in 10²¹ V/m², and η its asymmetry. C_Q is the size of eQVzz/h, for ¹⁹⁷Au, which has spin 3/2 and Q = +547 mb. Every atom is held where it was in our DFT code's calculation of the field gradients.", "Au1: Vzz = +23.0 along a and η = 0.16, so ¹⁹⁷Au has C_Q = 305 MHz and its NQR line at 153 MHz.", "Au2: Vzz = +13.1 along c and η = 0.70, so ¹⁹⁷Au has C_Q = 174 MHz and its NQR line at 93.6 MHz.", "Of these sites Au1 counts, since its gradient is the largest.", "Vzz at other sites: Pt1 +16.4, Pt2 −14.2, Zn1 +3.23, Zn2 −1.71.", "Spin–orbit coupling is left out, which can move the gradients at and beside Pt and Au.", "The number of sites follows from the structure, which the repeat holds, so it isn't checked.", "In our repeats of about 150 crystals, VASP's gradients of over 10²¹ V/m² at Os to Hg differed in size from those of our DFT code by a median 19%, and were the larger four times in five."]}], "notes_on_the_results": {"notes": ["By Löwdin's projections in our DFT code, Au1's d orbitals hold 9.74 electrons, and dxy + dx²−y² − (dxz + dyz)/2 − dz² is −0.03, with z along the axis of Vzz; Au2's d orbitals hold 9.72 electrons, and dxy + dx²−y² − (dxz + dyz)/2 − dz² is −0.03, with z along the axis of Vzz. These counts move charge from anions to cations, so they compare only between sites with like neighbours, and to about 0.03 electron. A positive imbalance makes Vzz more positive, but uneven p orbitals, which aren't counted, often outweigh it.", "The gradient at Pt1 and Pt2 is what is left of large parts that cancel.", "The gradient at Au1 and Au2 is less sure than the known error says. Those of linear gold(I) were 11 to 38% too small, and those of square-planar gold(III) up to 1.9 mm/s off, most of all where the measured one is near zero.", "At Pt1, Pt2, Zn1 and Zn2, a coarser mesh of k-points may change the gradient by up to a quarter, or by 0.04 × 10²¹ V/m² where it is small.", "We haven't compared a gradient at Pt1 and Pt2 with measurement, so the known error doesn't cover it."]}, "run_times": {"this_property": ["Our DFT code, r²SCAN single point with electric field gradients (6 atoms, 4,200 k-points): 2.7 min on 4 vCPUs (Intel Xeon).", "Our DFT code, r²SCAN single point with electric field gradients on a coarser k-mesh as a check (6 atoms, 2,080 k-points): 69 s on 4 vCPUs (Intel Xeon).", "Our DFT code, r²SCAN single point (6 atoms, 972 k-points): 52 s on 4 vCPUs (Intel Xeon).", "Together these used 19 vCPU-minutes."]}}